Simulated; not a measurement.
{"formula": "GaGeF5", "space_group": "Immm", "property": "dielectric response", "method": {"name": "r²SCAN perturbation theory, at 0 K", "program": "dft", "known_error": "In our tests against measurements, in r²SCAN, electronic permittivities of main-group and closed-shell compounds were typically 4% too high (65 crystals)."}, "notes": ["The indices and the reflectance, at normal incidence, hold well below the gap and above the vibrations, and the polarisability is by Clausius and Mossotti's relation. A single permittivity is a mean over directions, and the single index and the reflectance follow from the mean electronic permittivity. The principal indices are listed lowest first, and the birefringence is their spread.", "Tensors have x along a and y in the plane of a and b, and a Born tensor is that of the atom at its site's listed position, with a row for each direction of the field. An element's sites are numbered in the structure's order.", "The listed frequencies are harmonic, at Γ and transverse, with each degenerate set given once, and a negative one is imaginary. Stability away from Γ wasn't calculated.", "The remaining notes are on the crystal's structure and ground state.", "The gap of a halide in r²SCAN is typically 25 to 35% too narrow, by our tests."], "values": {"static_permittivity": null, "electronic_permittivity": 2.66, "ionic_permittivity": null, "refractive_index": 1.63, "principal_refractive_indices": [1.587, 1.653, 1.655], "birefringence": 0.069, "reflectance_below_the_gap": 0.058, "electronic_polarisability_Å3_per_formula_unit": 8.44, "static_permittivity_tensor": null, "electronic_permittivity_tensor": [[2.73, 0, 0], [0, 2.52, 0], [0, 0, 2.74]], "born_charges_e": [{"site": "Ga", "mean": 3.51, "tensor": [[3.21, 0, 0], [0, 3.68, 0], [0, 0, 3.66]]}, {"site": "Ge", "mean": 3.26, "tensor": [[3.81, 0, 0], [0, 2.15, 0], [0, 0, 3.8]]}, {"site": "F1", "mean": -1.26, "tensor": [[-2.0, 0, 0], [0, -1.01, 0], [0, 0, -0.78]]}, {"site": "F2", "mean": -1.44, "tensor": [[-1.96, 0, 0], [0, -1.82, 0], [0, 0, -0.55]]}, {"site": "F3", "mean": -1.31, "tensor": [[-0.55, 0, 0], [0, -0.59, 0], [0, 0, -2.79]]}], "infrared_active_frequencies_cm-1": [-161, 102, 113, 116, 139, 182, 193, 270, 279, 428, 443, 549], "permittivity_that_each_adds": null, "other_optical_frequencies_cm-1": [-19, 163, 222, 251, 377, 553], "highest_polar_longitudinal_frequency_cm-1": 616}, "structure": {"cell": {"a": 3.815, "b": 6.523, "c": 7.962}, "sites": [["Ga", "2a", 0, 0, 0], ["Ge", "2c", 0.5, 0.5, 0], ["F", "2b", 0, 0.5, 0.5], ["F", "4g", 0, 0.2915, 0], ["F", "4i", 0, 0, 0.2342]], "relaxed_in": "r²SCAN", "starting_structure": "a calculated one from the Alexandria database"}, "ground_state": {"method": "r²SCAN", "program": "dft", "energy_above_hull_meV_per_atom": 119, "magnetic_order": "none"}, "notes_on_the_results": {"notes": ["The static permittivity is too unsure to count as a result. A vibration at Γ is imaginary, at 161i cm⁻¹, so in r²SCAN the crystal would distort, unless zero-point motion or heat holds it. The ions' response holds only at a minimum. Moving the atoms along the vibration at 161i cm⁻¹ would lower the space group to Imm2. From the electrons and the real vibrations alone, the static permittivity would be 6.99 along a, 14.4 along b and 23.4 along c, with a mean of 14.9. That leaves out a polar vibration that came out imaginary or at zero, so a real crystal's value may be far higher for a field along that vibration's dipole.", "The lowest optical vibration's kinetic energy is 51% F and 46% Ge, and the highest one's 100% F.", "By site, the lowest vibration's kinetic energy is 48% F2 and 46% Ge.", "The structure's symmetry forbids piezoelectricity."]}, "run_times": {"this_property": ["r²SCAN DFPT Γ-point phonons, permittivity and Born charges with their ground state (7 atoms, 96 k-points, further k-points of its own for the field's response): 22 s on 16 vCPUs (Intel Xeon)."]}}